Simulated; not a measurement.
{"formula": "Tm2S3", "space_group": "Pnma", "property": "band gap", "method": {"name": "HSE06, without phonons or spin–orbit coupling", "program": "our DFT code", "known_error": "In our tests on six semiconductors with 4f electrons in the core, HSE06's gap was narrower than the measured one, mostly an edge of absorption, by 0.35 eV on average and by up to 0.6."}, "notes": ["Real 4f levels can lie within the gap, and absorb light below it.", "The remaining notes are on the crystal's structure and ground state.", "A real form can lie above another if it is made at high pressure or temperature. DFT can also misrank two forms, as r²SCAN puts rutile above anatase, and hcp Co above bcc.", "Tm is calculated as trivalent, with its 4f electrons held in the core, so their moment and levels are left out. Its PAW file is pslibrary's, regenerated with an added f projector that was set by agreement with VASP.", "Tm's empty 4f level may really lie below the conduction band, and narrow the gap."], "caution": "The crystal's structure or ground state is in some doubt; see the notes after the results.", "values": {"band_gap_eV": 1.4, "gap_type": "direct", "valence_top_at": "Γ", "conduction_bottom_at": "Γ", "least_direct_gap_eV": 1.4}, "measured": ["Measured on Tm2S3 (cubic): band gap 2.43 eV."], "structure": {"cell": {"a": 10.459, "b": 3.796, "c": 10.377}, "sites": [["Tm", "4c", 0.0106, 0.25, 0.1868], ["Tm", "4c", 0.1916, 0.25, 0.5038], ["S", "4c", 0.1185, 0.25, 0.9442], ["S", "4c", 0.2736, 0.25, 0.1937], ["S", "4c", 0.4537, 0.25, 0.8728]], "relaxed_in": "r²SCAN", "starting_structure": "a calculated one from the Materials Project"}, "ground_state": {"method": "r²SCAN", "program": "our DFT code", "energy_above_hull_meV_per_atom": 29, "band_gap_eV": 0.96, "magnetic_order_without_4f_moments": "none"}, "notes_on_the_results": {"notes": ["The remaining notes are on the crystal's structure and ground state.", "The crystal lies 29 meV per atom above another structure of this formula, a measured one (COD 1537163) in space group Ia-3."]}, "run_times": {"this_property": ["Our DFT code, HSE06 single point with band energies (20 atoms, 63 k-points, bands at 3 k-points): 3.6 min on 32 vCPUs (AMD EPYC)."]}}